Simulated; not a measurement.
{"formula": "CuGaSe2", "space_group": "I-42d", "property": "phonon-limited carrier mobility", "of": {"carriers": "holes"}, "method": {"name": "An attempt at the Boltzmann equation with all phonons and electron–phonon matrix elements in PBEsol at the structure given", "program": "ABINIT 10.8.3"}, "notes": ["The remaining notes are on the crystal's structure and ground state.", "r²SCAN puts Cu's and Ag's filled d levels too high, so such a compound's gap is typically 0.6 to 1.1 eV too narrow, and can close."], "caution": "Some of these results are doubtful; see the notes after them.", "structure": {"cell": {"a": 5.608, "c": 11.097}, "sites": [["Cu", "4a", 0, 0, 0], ["Ga", "4b", 0, 0, 0.5], ["Se", "8d", 0.2464, 0.25, 0.125]], "relaxed_in": "r²SCAN", "starting_structure": "a measured one from the Crystallography Open Database"}, "values": {"drift_mobility_300K_cm2_per_V_s": null}, "ground_state": {"method": "r²SCAN", "program": "our DFT code", "energy_above_hull_meV_per_atom": 0, "magnetic_order": "none"}, "notes_on_the_results": {"notes": ["No value is given, since we calculate the scattering in PBEsol, in which this crystal's valence and conduction bands overlap or lie under 0.1 eV apart, or else meet once spin–orbit coupling is added."], "on_the_method": {"known_error": "It leaves out defects, dopants, polarons and two-phonon scattering, and our tests, in which ten mobilities came out 0.7 to 3.2 times those measured, had no run that failed a check, as this one did."}}, "run_times": {"this_property": ["ABINIT, PBEsol search for band valleys with its ground state (8 atoms): 5.7 min on 32 vCPUs (AMD EPYC)."]}}